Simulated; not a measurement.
{"formula": "BaB2O3(OH)2", "space_group": "P2/c", "property": "effective masses", "method": {"name": "r²SCAN without spin–orbit coupling or phonons, as the bare bands' conductivity masses, averaged over each edge's carriers at 300 K", "program": "The DFT code and BoltzTraP2 26.3.1", "known_error": "In our tests against HSE06 with spin–orbit coupling, r²SCAN's mean masses were 8% off for the electrons of 12 semiconductors and 13% off for the holes of nine, which were mostly too light."}, "notes": ["A carrier's mass is the harmonic mean over directions.", "The distance to the next band is the least at one k-point, among the states within 0.1 eV of the edge.", "Values are capped at 50 mₑ. A heavier mass is only rough, and the interpolation's noise can make it far too light.", "The remaining notes are on the crystal's structure and ground state.", "The gap in r²SCAN is typically 20 to 30% too narrow, by our tests."], "structure": {"cell": {"a": 6.975, "b": 7.158, "c": 11.878, "beta": 91.01}, "sites": [["Ba", "2e", 0, 0.1262, 0.25], ["Ba", "4g", 0.318, 0.2753, 0.553], ["H", "4g", 0.1179, 0.3822, 0.0915], ["H", "4g", 0.3615, 0.0548, 0.8802], ["H", "4g", 0.3544, 0.1143, 0.1058], ["B", "2e", 0, 0.6388, 0.25], ["B", "2f", 0.5, 0.1891, 0.25], ["B", "4g", 0.1758, 0.2627, 0.9338], ["B", "4g", 0.3367, 0.4982, 0.3019], ["O", "2f", 0.5, 0.5928, 0.25], ["O", "4g", 0.0352, 0.2337, 0.8456], ["O", "4g", 0.0737, 0.2807, 0.0431], ["O", "4g", 0.1661, 0.4822, 0.7273], ["O", "4g", 0.2922, 0.084, 0.948], ["O", "4g", 0.3013, 0.42, 0.9151], ["O", "4g", 0.3829, 0.0564, 0.178], ["O", "4g", 0.3784, 0.2985, 0.3222]], "relaxed_in": "r²SCAN", "starting_structure": "a measured one from the Crystallography Open Database"}, "values": {"electron_mass_mₑ": 0.57, "electron_masses_by_direction_mₑ": {"at 20° from [101]": 0.51, "at 9° from [10−1]": 0.59, "along b": 0.6}, "electron_density_of_states_mass_mₑ": 0.55, "effective_density_of_conduction_states_at_300_K_per_cm3": 1e+19, "conduction_bottom_at": "Γ", "distance_to_the_next_conduction_band_eV": 0.6, "hole_mass_mₑ": 2.2, "hole_masses_by_direction_mₑ": {"along a": 0.8, "along c": 8.7, "along b": "over 50"}, "hole_density_of_states_mass_mₑ": 4.6, "effective_density_of_valence_states_at_300_K_per_cm3": 2.5e+20, "valence_top_at": "Γ", "distance_to_the_next_valence_band_eV": 0.0}, "ground_state": {"method": "r²SCAN", "program": "dft", "energy_above_hull_meV_per_atom": 0, "magnetic_order": "none"}, "notes_on_the_results": {"notes": ["Holes, whose edge lies at Γ: 0.80 mₑ along a, 8.66 along c and 100 along b, with a harmonic mean of 2.18. Their density-of-states mass, with all bands and valleys, is 4.57 mₑ. At the edge's own wavevector, the next band lies 0.08 eV lower. Among the states within 0.1 eV of the edge, that vertical distance falls to zero."]}, "run_times": {"this_property": ["r²SCAN single point with band energies, 6 runs (60 atoms, 18 k-points): from 13 s (bands at 12 k-points) to 74 s (bands at 320 k-points) on 16 vCPUs (AMD EPYC), summing to 4.8 min.", "BoltzTraP2, band interpolation and Boltzmann transport (60 atoms, 5 bands, 400 irreducible k-points): 10 s on 4 vCPUs (AMD EPYC).", "Together these used 78 vCPU-minutes."]}}